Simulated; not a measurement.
{"material": "amorphous Ga₀.₇Hf₀.₃O₁.₆₅ on GaN", "family": "amorphous insulators on GaN and silicon carbide", "design": {"channel": "GaN", "host": "Ga", "guest": "Hf", "share": 0.3, "nitrogen": 0}, "what": "one periodic stack of amorphous Ga₀.₇Hf₀.₃O₁.₆₅ and GaN(0001), with two interfaces", "formula": "Ga152Hf14H18N120O85", "method": "Quenched from the melt with the learned potential PET-MAD, and partly relaxed in r²SCAN with the channel's inner planes held. The barriers use this stack's line-up, HSE06 edges for the channel, and dielectric-dependent PBE0 edges for the vibrating glass. The channel is two mirrored halves, whose backs are capped with hydrogen and face each other across a gap.", "check_against_measurements": {"summary": "Barriers for holes were compared with 18 photoemission values from three groups, mostly of simple oxides on GaN. A change of insulator within one group's values was 0.63 eV off, against 1.03 eV for predicting no change, but among the metal oxides alone it was hardly better than predicting no change. Barriers for electrons failed the same check (1.6 eV off, no better than no change), and oxynitrides, the interface's own dipole and the other properties are unchecked.", "properties": {"barrier for holes": {"bar": "missed, with an error in a change of 0.63 eV, where 0.5 was allowed and predicting no change gives 1.03", "least_change_taken_as_resolved": "0.65 eV"}}, "failed": {"barrier for electrons": "an error in a change of 1.63 eV, against a bar of 0.50 and 1.60 for predicting no change"}}, "known_limit": "Against 12 measured cases on GaN and SiC, ten of this method's conduction edges were within about 0.8 eV, as often high as low. MgO's was about 3 eV too low, and that of an oxide of Al and Ti 1.5 eV too high. So a change in the barrier for electrons between insulators was no better than predicting none.", "caveats": ["By our own rule, a cell is partly crystallised if its cations' strongest Bragg peak is over half a perfect crystal's. Glassy ones have 0.15 to 0.4 of it, and some lie between.", "The hybrid's gaps of these glasses can miss those of real films by about 2 eV either way. Silica's is 9.9 eV against a measured 8.9 (Afanas'ev and Stesmans, 2000), and MgO's barriers on GaN are 2.3 eV for holes and 0.1 for electrons, against a measured 1.2 and 2.8 (Supardan and colleagues, 2019)."], "against_photoemission": "This very pair wasn't compared. In the check's Ga₂O₃ on GaN, the insulator's conduction edge over the channel's valence edge is 0.38 eV below one group's measured value, and the barrier for holes is within 0.1 eV of one group's measured value. This design may miss by another amount.", "quench_ps": 14.4, "partly_crystallised": false, "strongest_bragg_peak_of_the_cations": 0.235, "barriers_ev": {"electrons": 1.012, "holes": 1.118}, "r2scan_gap_at_one_k_point_ev": 2.42, "largest_force_left_ev_angstrom": 0.065, "structure_from_learned_potential": {"lattice_angstrom": [[9.567, 5.524, 0.0], [-9.567, 5.524, 0.0], [0.0, 0.0, 45.836]], "sites_fractional": [["Ga", 0.9992, 0.5008, 0.614], ["Ga", 0.1674, 0.8374, 0.6118], ["Ga", 1.0, 0.999, 0.612], ["Ga", 0.1662, 0.3395, 0.6143], ["Ga", 0.3341, 0.6718, 0.6121], ["Ga", 0.3321, 0.17, 0.6123], ["Ga", 0.4963, 0.4981, 0.6121], ["Ga", 0.6603, 0.8301, 0.6114], ["Ga", 0.4964, 0.0018, 0.6107], ["Ga", 0.6662, 0.3343, 0.6107], ["Ga", 0.8326, 0.6681, 0.6098], ["Ga", 0.8316, 0.17, 0.6112], ["N", 0.1646, 0.6675, 0.599], ["N", 0.3321, 0.0052, 0.5973], ["N", 0.1637, 0.1709, 0.5991], ["N", 0.3327, 0.5029, 0.5988], ["N", 0.4983, 0.8348, 0.5971], ["N", 0.4986, 0.3339, 0.5979], ["N", 0.6618, 0.6648, 0.5976], ["N", 0.8314, 0.9994, 0.5993], ["N", 0.6643, 0.1677, 0.5971], ["N", 0.8356, 0.5018, 0.5979], ["N", 0.9999, 0.8338, 0.5972], ["N", 0.0008, 0.3358, 0.5987], ["Ga", 0.166, 0.6665, 0.556], ["Ga", 0.3333, 0.001, 0.5552], ["Ga", 0.1663, 0.1677, 0.5561], ["Ga", 0.3331, 0.5002, 0.5559], ["Ga", 0.4996, 0.8332, 0.5551], ["Ga", 0.4996, 0.3332, 0.5554], ["Ga", 0.6655, 0.6661, 0.5552], ["Ga", 0.8332, 0.9998, 0.5559], ["Ga", 0.6662, 0.1666, 0.555], ["Ga", 0.8344, 0.5001, 0.5554], ["Ga", 0.0005, 0.8336, 0.5551], ["Ga", 0.0008, 0.3341, 0.5559], ["N", 0.0, 0.5, 0.5415], ["N", 0.1667, 0.8333, 0.5415], ["N", 0.0, 0.0, 0.5415], ["N", 0.1667, 0.3333, 0.5415], ["N", 0.3333, 0.6667, 0.5415], ["N", 0.3333, 0.1667, 0.5415], ["N", 0.5, 0.5, 0.5415], ["N", 0.6667, 0.8333, 0.5415], ["N", 0.5, 0.0, 0.5415], ["N", 0.6667, 0.3333, 0.5415], ["N", 0.8333, 0.6667, 0.5415], ["N", 0.8333, 0.1667, 0.5415], ["Ga", 0.0, 0.5, 0.4988], ["Ga", 0.1667, 0.8333, 0.4988], ["Ga", 0.0, 0.0, 0.4988], ["Ga", 0.1667, 0.3333, 0.4988], ["Ga", 0.3333, 0.6667, 0.4988], ["Ga", 0.3333, 0.1667, 0.4988], ["Ga", 0.5, 0.5, 0.4988], ["Ga", 0.6667, 0.8333, 0.4988], ["Ga", 0.5, 0.0, 0.4988], ["Ga", 0.6667, 0.3333, 0.4988], ["Ga", 0.8333, 0.6667, 0.4988], ["Ga", 0.8333, 0.1667, 0.4988], ["N", 0.1667, 0.6667, 0.4848], ["N", 0.3333, 1.0, 0.4848], ["N", 0.1667, 0.1667, 0.4848], ["N", 0.3333, 0.5, 0.4848], ["N", 0.5, 0.8333, 0.4848], ["N", 0.5, 0.3333, 0.4848], ["N", 0.6667, 0.6667, 0.4848], ["N", 0.8333, 1.0, 0.4848], ["N", 0.6667, 0.1667, 0.4848], ["N", 0.8333, 0.5, 0.4848], ["N", 0.0, 0.8333, 0.4848], ["N", 1.0, 0.3333, 0.4848], ["Ga", 0.1667, 0.6667, 0.4421], ["Ga", 0.3333, 1.0, 0.4421], ["Ga", 0.1667, 0.1667, 0.4421], ["Ga", 0.3333, 0.5, 0.4421], ["Ga", 0.5, 0.8333, 0.4421], ["Ga", 0.5, 0.3333, 0.4421], ["Ga", 0.6667, 0.6667, 0.4421], ["Ga", 0.8333, 1.0, 0.4421], ["Ga", 0.6667, 0.1667, 0.4421], ["Ga", 0.8333, 0.5, 0.4421], ["Ga", 0.0, 0.8333, 0.4421], ["Ga", 1.0, 0.3333, 0.4421], ["N", 0.0, 0.5, 0.4282], ["N", 0.1667, 0.8333, 0.4282], ["N", 0.0, 0.0, 0.4282], ["N", 0.1667, 0.3333, 0.4282], ["N", 0.3333, 0.6667, 0.4282], ["N", 0.3333, 0.1667, 0.4282], ["N", 0.5, 0.5, 0.4282], ["N", 0.6667, 0.8333, 0.4282], ["N", 0.5, 0.0, 0.4282], ["N", 0.6667, 0.3333, 0.4282], ["N", 0.8333, 0.6667, 0.4282], ["N", 0.8333, 0.1667, 0.4282], ["Ga", 0.0, 0.5, 0.3855], ["Ga", 0.1667, 0.8333, 0.3855], ["Ga", 0.0, 0.0, 0.3855], ["Ga", 0.1667, 0.3333, 0.3855], ["Ga", 0.3333, 0.6667, 0.3855], ["Ga", 0.3333, 0.1667, 0.3855], ["Ga", 0.5, 0.5, 0.3855], ["Ga", 0.6667, 0.8333, 0.3855], ["Ga", 0.5, 0.0, 0.3855], ["Ga", 0.6667, 0.3333, 0.3855], ["Ga", 0.8333, 0.6667, 0.3855], ["Ga", 0.8333, 0.1667, 0.3855], ["N", 0.1667, 0.6667, 0.3715], ["N", 0.3333, 1.0, 0.3715], ["N", 0.1667, 0.1667, 0.3715], ["N", 0.3333, 0.5, 0.3715], ["N", 0.5, 0.8333, 0.3715], ["N", 0.5, 0.3333, 0.3715], ["N", 0.6667, 0.6667, 0.3715], ["N", 0.8333, 1.0, 0.3715], ["N", 0.6667, 0.1667, 0.3715], ["N", 0.8333, 0.5, 0.3715], ["N", 0.0, 0.8333, 0.3715], ["N", 1.0, 0.3333, 0.3715], ["H", 0.3333, 1.0, 0.3493], ["H", 0.1667, 0.1667, 0.3493], ["H", 0.3333, 0.5, 0.3493], ["H", 0.5, 0.8333, 0.3493], ["H", 0.6667, 0.6667, 0.3493], ["H", 0.6667, 0.1667, 0.3493], ["H", 0.8333, 0.5, 0.3493], ["H", 0.0, 0.8333, 0.3493], ["H", 1.0, 0.3333, 0.3493], ["Ga", 0.9994, 0.5017, 0.0011], ["Ga", 0.1665, 0.8335, 0.0013], ["Ga", 0.0029, 0.003, 0.0034], ["Ga", 0.1731, 0.3388, 0.9995], ["Ga", 0.3395, 0.6636, 0.9986], ["Ga", 0.3368, 0.1681, 0.9974], ["Ga", 0.5028, 0.4955, 0.0014], ["Ga", 0.6716, 0.837, 0.0005], ["Ga", 0.5052, 0.0027, 0.9995], ["Ga", 0.6691, 0.3325, 0.9991], ["Ga", 0.8278, 0.6617, 0.001], ["Ga", 0.8392, 0.1719, 0.0002], ["N", 0.1725, 0.6673, 0.0128], ["N", 0.3363, 0.0008, 0.013], ["N", 0.1729, 0.1718, 0.0137], ["N", 0.3383, 0.5009, 0.0146], ["N", 0.5019, 0.8341, 0.0132], ["N", 0.5013, 0.3278, 0.0145], ["N", 0.6655, 0.6684, 0.0141], ["N", 0.8352, 0.0037, 0.0147], ["N", 0.6712, 0.1673, 0.0137], ["N", 0.8326, 0.4982, 0.0151], ["N", 0.9966, 0.8309, 0.015], ["N", 0.0049, 0.3367, 0.014], ["Ga", 0.168, 0.6667, 0.0562], ["Ga", 0.3343, 0.001, 0.056], ["Ga", 0.169, 0.1686, 0.0564], ["Ga", 0.3339, 0.5003, 0.0567], ["Ga", 0.4999, 0.8333, 0.0562], ["Ga", 0.5, 0.3317, 0.0565], ["Ga", 0.6665, 0.6669, 0.0568], ["Ga", 0.8331, 0.0007, 0.0571], ["Ga", 0.6674, 0.1671, 0.0564], ["Ga", 0.8327, 0.4992, 0.057], ["Ga", 0.9991, 0.8324, 0.0572], ["Ga", 0.0009, 0.3336, 0.0566], ["N", 0.0, 0.5, 0.0706], ["N", 0.1667, 0.8333, 0.0706], ["N", 0.0, 0.0, 0.0706], ["N", 0.1667, 0.3333, 0.0706], ["N", 0.3333, 0.6667, 0.0706], ["N", 0.3333, 0.1667, 0.0706], ["N", 0.5, 0.5, 0.0706], ["N", 0.6667, 0.8333, 0.0706], ["N", 0.5, 0.0, 0.0706], ["N", 0.6667, 0.3333, 0.0706], ["N", 0.8333, 0.6667, 0.0706], ["N", 0.8333, 0.1667, 0.0706], ["Ga", 0.0, 0.5, 0.1133], ["Ga", 0.1667, 0.8333, 0.1133], ["Ga", 0.0, 0.0, 0.1133], ["Ga", 0.1667, 0.3333, 0.1133], ["Ga", 0.3333, 0.6667, 0.1133], ["Ga", 0.3333, 0.1667, 0.1133], ["Ga", 0.5, 0.5, 0.1133], ["Ga", 0.6667, 0.8333, 0.1133], ["Ga", 0.5, 0.0, 0.1133], ["Ga", 0.6667, 0.3333, 0.1133], ["Ga", 0.8333, 0.6667, 0.1133], ["Ga", 0.8333, 0.1667, 0.1133], ["N", 0.1667, 0.6667, 0.1273], ["N", 0.3333, 1.0, 0.1273], ["N", 0.1667, 0.1667, 0.1273], ["N", 0.3333, 0.5, 0.1273], ["N", 0.5, 0.8333, 0.1273], ["N", 0.5, 0.3333, 0.1273], ["N", 0.6667, 0.6667, 0.1273], ["N", 0.8333, 1.0, 0.1273], ["N", 0.6667, 0.1667, 0.1273], ["N", 0.8333, 0.5, 0.1273], ["N", 0.0, 0.8333, 0.1273], ["N", 1.0, 0.3333, 0.1273], ["Ga", 0.1667, 0.6667, 0.17], ["Ga", 0.3333, 1.0, 0.17], ["Ga", 0.1667, 0.1667, 0.17], ["Ga", 0.3333, 0.5, 0.17], ["Ga", 0.5, 0.8333, 0.17], ["Ga", 0.5, 0.3333, 0.17], ["Ga", 0.6667, 0.6667, 0.17], ["Ga", 0.8333, 1.0, 0.17], ["Ga", 0.6667, 0.1667, 0.17], ["Ga", 0.8333, 0.5, 0.17], ["Ga", 0.0, 0.8333, 0.17], ["Ga", 1.0, 0.3333, 0.17], ["N", 0.0, 0.5, 0.184], ["N", 0.1667, 0.8333, 0.184], ["N", 0.0, 0.0, 0.184], ["N", 0.1667, 0.3333, 0.184], ["N", 0.3333, 0.6667, 0.184], ["N", 0.3333, 0.1667, 0.184], ["N", 0.5, 0.5, 0.184], ["N", 0.6667, 0.8333, 0.184], ["N", 0.5, 0.0, 0.184], ["N", 0.6667, 0.3333, 0.184], ["N", 0.8333, 0.6667, 0.184], ["N", 0.8333, 0.1667, 0.184], ["Ga", 0.0, 0.5, 0.2266], ["Ga", 0.1667, 0.8333, 0.2266], ["Ga", 0.0, 0.0, 0.2266], ["Ga", 0.1667, 0.3333, 0.2266], ["Ga", 0.3333, 0.6667, 0.2266], ["Ga", 0.3333, 0.1667, 0.2266], ["Ga", 0.5, 0.5, 0.2266], ["Ga", 0.6667, 0.8333, 0.2266], ["Ga", 0.5, 0.0, 0.2266], ["Ga", 0.6667, 0.3333, 0.2266], ["Ga", 0.8333, 0.6667, 0.2266], ["Ga", 0.8333, 0.1667, 0.2266], ["N", 0.1667, 0.6667, 0.2406], ["N", 0.3333, 1.0, 0.2406], ["N", 0.1667, 0.1667, 0.2406], ["N", 0.3333, 0.5, 0.2406], ["N", 0.5, 0.8333, 0.2406], ["N", 0.5, 0.3333, 0.2406], ["N", 0.6667, 0.6667, 0.2406], ["N", 0.8333, 1.0, 0.2406], ["N", 0.6667, 0.1667, 0.2406], ["N", 0.8333, 0.5, 0.2406], ["N", 0.0, 0.8333, 0.2406], ["N", 1.0, 0.3333, 0.2406], ["H", 0.3333, 1.0, 0.2629], ["H", 0.1667, 0.1667, 0.2629], ["H", 0.3333, 0.5, 0.2629], ["H", 0.5, 0.8333, 0.2629], ["H", 0.6667, 0.6667, 0.2629], ["H", 0.6667, 0.1667, 0.2629], ["H", 0.8333, 0.5, 0.2629], ["H", 0.0, 0.8333, 0.2629], ["H", 1.0, 0.3333, 0.2629], ["O", 0.3355, 0.685, 0.6528], ["O", 0.2377, 0.9585, 0.8149], ["O", 0.3422, 0.5683, 0.6995], ["O", 0.3908, 0.6664, 0.9585], ["Ga", 0.3799, 0.4984, 0.9388], ["O", 0.9821, 0.3352, 0.7044], ["O", 0.5134, 0.8366, 0.9038], ["O", 0.7158, 0.8787, 0.8015], ["O", 0.7746, 0.2199, 0.7471], ["O", 0.1746, 0.4065, 0.835], ["O", 0.5334, 0.0036, 0.9588], ["Hf", 0.9757, 0.3342, 0.7551], ["Ga", 0.4335, 0.9251, 0.8819], ["O", 0.1884, 0.3915, 0.9599], ["Ga", 0.1976, 0.2247, 0.7345], ["O", 0.284, 0.9748, 0.6992], ["Ga", 0.856, 0.0167, 0.9443], ["Hf", 0.8147, 0.3339, 0.6794], ["O", 0.5068, 0.869, 0.6969], ["Ga", 0.125, 0.9761, 0.9436], ["O", 0.1931, 0.164, 0.8093], ["Ga", 0.9569, 0.5834, 0.7879], ["O", 0.5488, 0.6108, 0.7505], ["O", 0.4774, 0.5062, 0.8493], ["Ga", 0.5202, 0.839, 0.9432], ["O", 0.3135, 0.1808, 0.6527], ["O", 0.3905, 0.6449, 0.7912], ["O", 0.1389, 0.1552, 0.6946], ["O", 0.561, 0.6004, 0.9166], ["O", 0.6876, 0.4187, 0.853], ["O", 0.2022, 0.3856, 0.7519], ["O", 0.4359, 0.0629, 0.9082], ["O", 0.0047, 0.9663, 0.6519], ["O", 0.3902, 0.2307, 0.8621], ["O", 0.5549, 0.8277, 0.8498], ["O", 0.0041, 0.0204, 0.9632], ["O", 0.8076, 0.6701, 0.6496], ["Ga", 0.3569, 0.1947, 0.918], ["Hf", 0.6514, 0.2512, 0.7772], ["Hf", 0.0014, 0.9616, 0.8825], ["O", 0.9353, 0.1833, 0.7902], ["Ga", 0.5817, 0.4547, 0.8257], ["O", 0.5036, 0.0773, 0.7483], ["O", 0.1769, 0.6876, 0.6963], ["Ga", 0.5809, 0.2452, 0.8756], ["O", 0.0392, 0.8138, 0.866], ["O", 0.8767, 0.0424, 0.9048], ["O", 0.9503, 0.9171, 0.781], ["O", 0.6837, 0.3617, 0.6505], ["Ga", 0.6427, 0.4901, 0.9352], ["Hf", 0.9703, 0.6653, 0.9366], ["O", 0.4891, 0.4535, 0.9625], ["O", 0.3042, 0.13, 0.9576], ["O", 0.6515, 0.6571, 0.6956], ["O", 0.7959, 0.6164, 0.9619], ["Hf", 0.699, 0.5581, 0.7354], ["Ga", 0.3725, 0.5068, 0.7346], ["Ga", 0.3342, 0.8539, 0.6749], ["Ga", 0.5726, 0.7052, 0.7864], ["Ga", 0.3429, 0.1496, 0.8255], ["Ga", 0.3293, 0.0219, 0.7373], ["Ga", 0.1399, 0.9872, 0.7835], ["O", 0.7516, 0.723, 0.8652], ["O", 0.853, 0.3916, 0.7896], ["O", 0.1241, 0.8261, 0.9623], ["Ga", 0.1769, 0.5354, 0.6752], ["O", 0.19, 0.3764, 0.6553], ["O", 0.9609, 0.8355, 0.9201], ["O", 0.7593, 0.4785, 0.6999], ["O", 0.6477, 0.825, 0.6524], ["Ga", 0.3171, 0.3322, 0.674], ["O", 0.8079, 0.1785, 0.6506], ["O", 0.6701, 0.622, 0.8041], ["O", 0.9907, 0.1447, 0.7396], ["O", 0.9824, 0.4964, 0.9608], ["O", 0.1327, 0.6654, 0.9171], ["Ga", 0.8533, 0.0098, 0.7679], ["Ga", 0.6312, 0.0368, 0.7305], ["Ga", 0.8697, 0.2017, 0.8899], ["O", 0.1778, 0.862, 0.7556], ["O", 0.3127, 0.3416, 0.9129], ["Ga", 0.1421, 0.7855, 0.8363], ["O", 0.9346, 0.9684, 0.8391], ["Hf", 0.6711, 0.0129, 0.8316], ["O", 0.8111, 0.5491, 0.9082], ["O", 0.1809, 0.0538, 0.9066], ["O", 0.6753, 0.1475, 0.6965], ["O", 0.8824, 0.6444, 0.7555], ["Ga", 0.2405, 0.5659, 0.8127], ["O", 0.3736, 0.3542, 0.7135], ["O", 0.5476, 0.3213, 0.9113], ["O", 0.7186, 0.2166, 0.902], ["O", 0.1357, 0.6501, 0.8081], ["O", 0.2749, 0.7785, 0.8629], ["O", 0.6543, 0.3167, 0.9595], ["Hf", 0.0341, 0.1788, 0.8272], ["O", 0.4937, 0.9868, 0.6503], ["Hf", 0.1539, 0.5776, 0.884], ["O", 0.6917, 0.8714, 0.9595], ["Ga", 0.0213, 0.3662, 0.9446], ["O", 0.0257, 0.3664, 0.9041], ["Ga", 0.6659, 0.5106, 0.6682], ["O", 0.1101, 0.1808, 0.8682], ["O", 0.5085, 0.2804, 0.807], ["Ga", 0.179, 0.0138, 0.6713], ["Hf", 0.8393, 0.8291, 0.6783], ["O", 0.9994, 0.4798, 0.6548], ["O", 0.8752, 0.1876, 0.9588], ["O", 0.6177, 0.0832, 0.7994], ["O", 0.5459, 0.0737, 0.8563], ["Ga", 0.5035, 0.7063, 0.6812], ["Ga", 0.8405, 0.8044, 0.8152], ["O", 0.9335, 0.6944, 0.818], ["Hf", 0.8545, 0.6069, 0.8665], ["O", 0.4906, 0.4767, 0.6536], ["Ga", 0.595, 0.1678, 0.934], ["O", 0.8177, 0.998, 0.6885], ["O", 0.3281, 0.5549, 0.8848], ["Hf", 0.5555, 0.685, 0.8768], ["O", 0.9971, 0.5482, 0.8597], ["O", 0.2528, 0.1195, 0.755], ["O", 0.044, 0.5433, 0.7506], ["O", 0.195, 0.8687, 0.651], ["O", 0.6949, 0.9292, 0.7461], ["O", 0.9622, 0.8037, 0.7051], ["Ga", 0.6565, 0.0073, 0.6696], ["O", 0.853, 0.1646, 0.8504], ["Ga", 0.9708, 0.16, 0.6989], ["Hf", 0.0616, 0.7154, 0.7272], ["Hf", 0.2957, 0.3618, 0.8703], ["O", 0.6143, 0.3828, 0.7535]]}, "structure_after_r2scan": {"lattice_angstrom": [[9.567, 5.524, 0.0], [-9.567, 5.524, 0.0], [0.0, 0.0, 45.836]], "sites_fractional": [["Ga", 0.9978, 0.4983, 0.6143], ["Ga", 0.1661, 0.8353, 0.6117], ["Ga", 0.9988, 0.997, 0.6121], ["Ga", 0.1654, 0.3374, 0.6143], ["Ga", 0.3333, 0.6703, 0.6122], ["Ga", 0.3312, 0.1682, 0.6125], ["Ga", 0.4958, 0.4965, 0.6123], ["Ga", 0.6592, 0.8283, 0.6116], ["Ga", 0.4954, 0.9998, 0.6112], ["Ga", 0.6653, 0.3321, 0.6107], ["Ga", 0.8317, 0.6662, 0.61], ["Ga", 0.8306, 0.1675, 0.6114], ["N", 0.1634, 0.6655, 0.5991], ["N", 0.3316, 0.0037, 0.5975], ["N", 0.1629, 0.169, 0.5992], ["N", 0.3323, 0.5016, 0.5989], ["N", 0.4976, 0.8334, 0.5972], ["N", 0.4977, 0.3323, 0.598], ["N", 0.6612, 0.6634, 0.5977], ["N", 0.8304, 0.9973, 0.5993], ["N", 0.6634, 0.1656, 0.5973], ["N", 0.8348, 0.5, 0.598], ["N", 0.9989, 0.8322, 0.5973], ["N", 0.9997, 0.3337, 0.5988], ["Ga", 0.1658, 0.6661, 0.5561], ["Ga", 0.3334, 0.001, 0.5554], ["Ga", 0.1662, 0.1675, 0.5562], ["Ga", 0.3331, 0.5002, 0.556], ["Ga", 0.4995, 0.8332, 0.5552], ["Ga", 0.4995, 0.333, 0.5555], ["Ga", 0.6654, 0.666, 0.5553], ["Ga", 0.8331, 0.9996, 0.556], ["Ga", 0.666, 0.1663, 0.5552], ["Ga", 0.8345, 0.5, 0.5555], ["Ga", 0.0004, 0.8334, 0.5551], ["Ga", 0.0007, 0.3339, 0.556], ["N", 0.0, 0.5, 0.5415], ["N", 0.1667, 0.8333, 0.5415], ["N", 0.0, 0.0, 0.5415], ["N", 0.1667, 0.3333, 0.5415], ["N", 0.3333, 0.6667, 0.5415], ["N", 0.3333, 0.1667, 0.5415], ["N", 0.5, 0.5, 0.5415], ["N", 0.6667, 0.8333, 0.5415], ["N", 0.5, 0.0, 0.5415], ["N", 0.6667, 0.3333, 0.5415], ["N", 0.8333, 0.6667, 0.5415], ["N", 0.8333, 0.1667, 0.5415], ["Ga", 0.0, 0.5, 0.4988], ["Ga", 0.1667, 0.8333, 0.4988], ["Ga", 0.0, 0.0, 0.4988], ["Ga", 0.1667, 0.3333, 0.4988], ["Ga", 0.3333, 0.6667, 0.4988], ["Ga", 0.3333, 0.1667, 0.4988], ["Ga", 0.5, 0.5, 0.4988], ["Ga", 0.6667, 0.8333, 0.4988], ["Ga", 0.5, 0.0, 0.4988], ["Ga", 0.6667, 0.3333, 0.4988], ["Ga", 0.8333, 0.6667, 0.4988], ["Ga", 0.8333, 0.1667, 0.4988], ["N", 0.1667, 0.6667, 0.4848], ["N", 0.3333, 1.0, 0.4848], ["N", 0.1667, 0.1667, 0.4848], ["N", 0.3333, 0.5, 0.4848], ["N", 0.5, 0.8333, 0.4848], ["N", 0.5, 0.3333, 0.4848], ["N", 0.6667, 0.6667, 0.4848], ["N", 0.8333, 1.0, 0.4848], ["N", 0.6667, 0.1667, 0.4848], ["N", 0.8333, 0.5, 0.4848], ["N", 0.0, 0.8333, 0.4848], ["N", 1.0, 0.3333, 0.4848], ["Ga", 0.1667, 0.6667, 0.4421], ["Ga", 0.3333, 1.0, 0.4421], ["Ga", 0.1667, 0.1667, 0.4421], ["Ga", 0.3333, 0.5, 0.4421], ["Ga", 0.5, 0.8333, 0.4421], ["Ga", 0.5, 0.3333, 0.4421], ["Ga", 0.6667, 0.6667, 0.4421], ["Ga", 0.8333, 1.0, 0.4421], ["Ga", 0.6667, 0.1667, 0.4421], ["Ga", 0.8333, 0.5, 0.4421], ["Ga", 0.0, 0.8333, 0.4421], ["Ga", 1.0, 0.3333, 0.4421], ["N", 0.0, 0.5, 0.4282], ["N", 0.1667, 0.8333, 0.4282], ["N", 0.0, 0.0, 0.4282], ["N", 0.1667, 0.3333, 0.4282], ["N", 0.3333, 0.6667, 0.4282], ["N", 0.3333, 0.1667, 0.4282], ["N", 0.5, 0.5, 0.4282], ["N", 0.6667, 0.8333, 0.4282], ["N", 0.5, 0.0, 0.4282], ["N", 0.6667, 0.3333, 0.4282], ["N", 0.8333, 0.6667, 0.4282], ["N", 0.8333, 0.1667, 0.4282], ["Ga", 0.0, 0.5, 0.3855], ["Ga", 0.1667, 0.8333, 0.3855], ["Ga", 0.0, 0.0, 0.3855], ["Ga", 0.1667, 0.3333, 0.3855], ["Ga", 0.3333, 0.6667, 0.3855], ["Ga", 0.3333, 0.1667, 0.3855], ["Ga", 0.5, 0.5, 0.3855], ["Ga", 0.6667, 0.8333, 0.3855], ["Ga", 0.5, 0.0, 0.3855], ["Ga", 0.6667, 0.3333, 0.3855], ["Ga", 0.8333, 0.6667, 0.3855], ["Ga", 0.8333, 0.1667, 0.3855], ["N", 0.1667, 0.6667, 0.3715], ["N", 0.3333, 1.0, 0.3715], ["N", 0.1667, 0.1667, 0.3715], ["N", 0.3333, 0.5, 0.3715], ["N", 0.5, 0.8333, 0.3715], ["N", 0.5, 0.3333, 0.3715], ["N", 0.6667, 0.6667, 0.3715], ["N", 0.8333, 1.0, 0.3715], ["N", 0.6667, 0.1667, 0.3715], ["N", 0.8333, 0.5, 0.3715], ["N", 0.0, 0.8333, 0.3715], ["N", 1.0, 0.3333, 0.3715], ["H", 0.3333, 1.0, 0.3493], ["H", 0.1667, 0.1667, 0.3493], ["H", 0.3333, 0.5, 0.3493], ["H", 0.5, 0.8333, 0.3493], ["H", 0.6667, 0.6667, 0.3493], ["H", 0.6667, 0.1667, 0.3493], ["H", 0.8333, 0.5, 0.3493], ["H", 0.0, 0.8333, 0.3493], ["H", 1.0, 0.3333, 0.3493], ["Ga", 0.9987, 0.5011, 0.0008], ["Ga", 0.1664, 0.8331, 0.001], ["Ga", 0.0029, 0.0028, 0.0032], ["Ga", 0.1729, 0.3389, 0.9993], ["Ga", 0.3396, 0.6634, 0.9986], ["Ga", 0.3364, 0.1678, 0.9975], ["Ga", 0.5029, 0.4954, 0.001], ["Ga", 0.6717, 0.8367, 0.0005], ["Ga", 0.5054, 0.0026, 0.9995], ["Ga", 0.6686, 0.3319, 0.9988], ["Ga", 0.8281, 0.6614, 0.0008], ["Ga", 0.8392, 0.1716, 0.0], ["N", 0.1723, 0.667, 0.0127], ["N", 0.3362, 0.0005, 0.0129], ["N", 0.1727, 0.1719, 0.0137], ["N", 0.3385, 0.5007, 0.0145], ["N", 0.5022, 0.8339, 0.0132], ["N", 0.5014, 0.3281, 0.0143], ["N", 0.6657, 0.668, 0.014], ["N", 0.8354, 0.0037, 0.0146], ["N", 0.6715, 0.1673, 0.0137], ["N", 0.8323, 0.4978, 0.015], ["N", 0.9969, 0.831, 0.0148], ["N", 0.0049, 0.3365, 0.014], ["Ga", 0.1679, 0.6666, 0.0561], ["Ga", 0.3342, 0.001, 0.056], ["Ga", 0.169, 0.1688, 0.0563], ["Ga", 0.3339, 0.5002, 0.0566], ["Ga", 0.4999, 0.8333, 0.0561], ["Ga", 0.5, 0.3318, 0.0564], ["Ga", 0.6664, 0.6668, 0.0567], ["Ga", 0.8331, 0.0008, 0.057], ["Ga", 0.6674, 0.1672, 0.0563], ["Ga", 0.8326, 0.4991, 0.0569], ["Ga", 0.999, 0.8323, 0.057], ["Ga", 0.0008, 0.3336, 0.0565], ["N", 0.0, 0.5, 0.0706], ["N", 0.1667, 0.8333, 0.0706], ["N", 0.0, 0.0, 0.0706], ["N", 0.1667, 0.3333, 0.0706], ["N", 0.3333, 0.6667, 0.0706], ["N", 0.3333, 0.1667, 0.0706], ["N", 0.5, 0.5, 0.0706], ["N", 0.6667, 0.8333, 0.0706], ["N", 0.5, 0.0, 0.0706], ["N", 0.6667, 0.3333, 0.0706], ["N", 0.8333, 0.6667, 0.0706], ["N", 0.8333, 0.1667, 0.0706], ["Ga", 0.0, 0.5, 0.1133], ["Ga", 0.1667, 0.8333, 0.1133], ["Ga", 0.0, 0.0, 0.1133], ["Ga", 0.1667, 0.3333, 0.1133], ["Ga", 0.3333, 0.6667, 0.1133], ["Ga", 0.3333, 0.1667, 0.1133], ["Ga", 0.5, 0.5, 0.1133], ["Ga", 0.6667, 0.8333, 0.1133], ["Ga", 0.5, 0.0, 0.1133], ["Ga", 0.6667, 0.3333, 0.1133], ["Ga", 0.8333, 0.6667, 0.1133], ["Ga", 0.8333, 0.1667, 0.1133], ["N", 0.1667, 0.6667, 0.1273], ["N", 0.3333, 1.0, 0.1273], ["N", 0.1667, 0.1667, 0.1273], ["N", 0.3333, 0.5, 0.1273], ["N", 0.5, 0.8333, 0.1273], ["N", 0.5, 0.3333, 0.1273], ["N", 0.6667, 0.6667, 0.1273], ["N", 0.8333, 1.0, 0.1273], ["N", 0.6667, 0.1667, 0.1273], ["N", 0.8333, 0.5, 0.1273], ["N", 0.0, 0.8333, 0.1273], ["N", 1.0, 0.3333, 0.1273], ["Ga", 0.1667, 0.6667, 0.17], ["Ga", 0.3333, 1.0, 0.17], ["Ga", 0.1667, 0.1667, 0.17], ["Ga", 0.3333, 0.5, 0.17], ["Ga", 0.5, 0.8333, 0.17], ["Ga", 0.5, 0.3333, 0.17], ["Ga", 0.6667, 0.6667, 0.17], ["Ga", 0.8333, 1.0, 0.17], ["Ga", 0.6667, 0.1667, 0.17], ["Ga", 0.8333, 0.5, 0.17], ["Ga", 0.0, 0.8333, 0.17], ["Ga", 1.0, 0.3333, 0.17], ["N", 0.0, 0.5, 0.184], ["N", 0.1667, 0.8333, 0.184], ["N", 0.0, 0.0, 0.184], ["N", 0.1667, 0.3333, 0.184], ["N", 0.3333, 0.6667, 0.184], ["N", 0.3333, 0.1667, 0.184], ["N", 0.5, 0.5, 0.184], ["N", 0.6667, 0.8333, 0.184], ["N", 0.5, 0.0, 0.184], ["N", 0.6667, 0.3333, 0.184], ["N", 0.8333, 0.6667, 0.184], ["N", 0.8333, 0.1667, 0.184], ["Ga", 0.0, 0.5, 0.2266], ["Ga", 0.1667, 0.8333, 0.2266], ["Ga", 0.0, 0.0, 0.2266], ["Ga", 0.1667, 0.3333, 0.2266], ["Ga", 0.3333, 0.6667, 0.2266], ["Ga", 0.3333, 0.1667, 0.2266], ["Ga", 0.5, 0.5, 0.2266], ["Ga", 0.6667, 0.8333, 0.2266], ["Ga", 0.5, 0.0, 0.2266], ["Ga", 0.6667, 0.3333, 0.2266], ["Ga", 0.8333, 0.6667, 0.2266], ["Ga", 0.8333, 0.1667, 0.2266], ["N", 0.1667, 0.6667, 0.2406], ["N", 0.3333, 1.0, 0.2406], ["N", 0.1667, 0.1667, 0.2406], ["N", 0.3333, 0.5, 0.2406], ["N", 0.5, 0.8333, 0.2406], ["N", 0.5, 0.3333, 0.2406], ["N", 0.6667, 0.6667, 0.2406], ["N", 0.8333, 1.0, 0.2406], ["N", 0.6667, 0.1667, 0.2406], ["N", 0.8333, 0.5, 0.2406], ["N", 0.0, 0.8333, 0.2406], ["N", 1.0, 0.3333, 0.2406], ["H", 0.3333, 1.0, 0.2629], ["H", 0.1667, 0.1667, 0.2629], ["H", 0.3333, 0.5, 0.2629], ["H", 0.5, 0.8333, 0.2629], ["H", 0.6667, 0.6667, 0.2629], ["H", 0.6667, 0.1667, 0.2629], ["H", 0.8333, 0.5, 0.2629], ["H", 0.0, 0.8333, 0.2629], ["H", 1.0, 0.3333, 0.2629], ["O", 0.3325, 0.683, 0.6529], ["O", 0.2339, 0.9569, 0.8149], ["O", 0.3384, 0.5622, 0.6992], ["O", 0.3917, 0.6664, 0.9587], ["Ga", 0.3804, 0.4999, 0.9383], ["O", 0.9738, 0.3243, 0.7051], ["O", 0.5123, 0.8369, 0.9041], ["O", 0.7148, 0.884, 0.8039], ["O", 0.7663, 0.199, 0.7483], ["O", 0.1769, 0.4081, 0.8341], ["O", 0.5346, 0.0029, 0.9591], ["Hf", 0.9681, 0.3248, 0.7555], ["Ga", 0.4316, 0.9251, 0.8824], ["O", 0.1876, 0.3914, 0.9598], ["Ga", 0.1917, 0.2159, 0.7347], ["O", 0.2826, 0.9728, 0.699], ["Ga", 0.8559, 0.0159, 0.9442], ["Hf", 0.8106, 0.3254, 0.6798], ["O", 0.505, 0.8634, 0.6981], ["Ga", 0.1243, 0.9752, 0.9432], ["O", 0.1889, 0.1618, 0.8089], ["Ga", 0.9515, 0.5763, 0.7888], ["O", 0.5415, 0.603, 0.7492], ["O", 0.4753, 0.5073, 0.8486], ["Ga", 0.521, 0.8391, 0.9433], ["O", 0.3097, 0.1772, 0.6528], ["O", 0.3929, 0.654, 0.7895], ["O", 0.1311, 0.1459, 0.6951], ["O", 0.5613, 0.6021, 0.9157], ["O", 0.6825, 0.4201, 0.8517], ["O", 0.1948, 0.3764, 0.7517], ["O", 0.4314, 0.0583, 0.9096], ["O", 1.0, 0.9619, 0.652], ["O", 0.3877, 0.2305, 0.8615], ["O", 0.5468, 0.8298, 0.8507], ["O", 0.0034, 0.0192, 0.9631], ["O", 0.8053, 0.6647, 0.6496], ["Ga", 0.3575, 0.1943, 0.9184], ["Hf", 0.6424, 0.2421, 0.7763], ["Hf", 0.0037, 0.9642, 0.8824], ["O", 0.9312, 0.1797, 0.791], ["Ga", 0.579, 0.4601, 0.8236], ["O", 0.496, 0.0656, 0.7481], ["O", 0.1734, 0.683, 0.6963], ["Ga", 0.5784, 0.2494, 0.8746], ["O", 0.0365, 0.8113, 0.8659], ["O", 0.8751, 0.0402, 0.9047], ["O", 0.9421, 0.9081, 0.7819], ["O", 0.6821, 0.3559, 0.6506], ["Ga", 0.6424, 0.4919, 0.9343], ["Hf", 0.9685, 0.6639, 0.9361], ["O", 0.4904, 0.4561, 0.962], ["O", 0.3023, 0.1297, 0.9578], ["O", 0.6494, 0.6521, 0.6955], ["O", 0.7956, 0.6158, 0.9618], ["Hf", 0.6936, 0.5518, 0.7358], ["Ga", 0.3647, 0.4983, 0.7345], ["Ga", 0.3282, 0.8497, 0.6751], ["Ga", 0.577, 0.724, 0.7821], ["Ga", 0.3407, 0.1503, 0.8247], ["Ga", 0.3205, 0.0102, 0.7377], ["Ga", 0.1317, 0.9835, 0.7843], ["O", 0.7472, 0.7213, 0.8614], ["O", 0.8445, 0.3836, 0.7884], ["O", 0.1219, 0.8243, 0.9621], ["Ga", 0.1763, 0.5334, 0.6749], ["O", 0.1896, 0.3737, 0.6551], ["O", 0.9613, 0.836, 0.9198], ["O", 0.7575, 0.4725, 0.7002], ["O", 0.6437, 0.8207, 0.6526], ["Ga", 0.3156, 0.3293, 0.6739], ["O", 0.8049, 0.1705, 0.6509], ["O", 0.6645, 0.6256, 0.8015], ["O", 0.9826, 0.1328, 0.7406], ["O", 0.9797, 0.4941, 0.9606], ["O", 0.1289, 0.6593, 0.9171], ["Ga", 0.8478, 0.0038, 0.7697], ["Ga", 0.621, 0.0193, 0.7308], ["Ga", 0.8682, 0.2004, 0.89], ["O", 0.1703, 0.852, 0.7557], ["O", 0.315, 0.343, 0.9128], ["Ga", 0.1407, 0.7848, 0.8362], ["O", 0.939, 0.9702, 0.8395], ["Hf", 0.6649, 0.0132, 0.8321], ["O", 0.8082, 0.5516, 0.9075], ["O", 0.1819, 0.0563, 0.9065], ["O", 0.6727, 0.1398, 0.6972], ["O", 0.8767, 0.6339, 0.7558], ["Ga", 0.2447, 0.5684, 0.8115], ["O", 0.3666, 0.3468, 0.7135], ["O", 0.5474, 0.3213, 0.9106], ["O", 0.7179, 0.2156, 0.902], ["O", 0.1321, 0.6462, 0.8086], ["O", 0.2711, 0.778, 0.8634], ["O", 0.6514, 0.3138, 0.9593], ["Hf", 0.0326, 0.1798, 0.8277], ["O", 0.4901, 0.981, 0.6508], ["Hf", 0.1521, 0.5767, 0.8835], ["O", 0.692, 0.8707, 0.9595], ["Ga", 0.0208, 0.3655, 0.9443], ["O", 0.0255, 0.3646, 0.904], ["Ga", 0.665, 0.5048, 0.6684], ["O", 0.109, 0.1843, 0.8686], ["O", 0.5046, 0.2819, 0.8059], ["Ga", 0.1758, 0.0107, 0.6716], ["Hf", 0.8379, 0.8229, 0.6786], ["O", 0.9969, 0.4733, 0.655], ["O", 0.8756, 0.1866, 0.9588], ["O", 0.6053, 0.0792, 0.8004], ["O", 0.541, 0.0759, 0.857], ["Ga", 0.5024, 0.7012, 0.682], ["Ga", 0.8295, 0.7981, 0.8175], ["O", 0.9253, 0.6861, 0.8184], ["Hf", 0.8525, 0.6041, 0.8653], ["O", 0.4898, 0.4718, 0.6536], ["Ga", 0.5941, 0.166, 0.9336], ["O", 0.8094, 0.9868, 0.6905], ["O", 0.3269, 0.5549, 0.8847], ["Hf", 0.552, 0.6851, 0.876], ["O", 0.9911, 0.5412, 0.86], ["O", 0.2468, 0.1108, 0.7552], ["O", 0.0411, 0.535, 0.751], ["O", 0.1915, 0.866, 0.6509], ["O", 0.6779, 0.9072, 0.75], ["O", 0.9564, 0.7942, 0.7056], ["Ga", 0.6527, 0.0008, 0.67], ["O", 0.8496, 0.1625, 0.8506], ["Ga", 0.963, 0.1495, 0.7001], ["Hf", 0.0547, 0.7039, 0.728], ["Hf", 0.2963, 0.3615, 0.8702], ["O", 0.6067, 0.3735, 0.7521]]}, "definitions": "The barrier for holes is the channel's valence edge less the insulator's, and that for electrons is the insulator's conduction edge less the channel's. By our own rule, the glass's valence edge passes over one filled level for every 20 anions, which in oxides usually puts it 0.2 to 0.7 eV under the highest, and with nitrogen can put it further. Its conduction edge passes over up to as many empty levels that are spread over fewer than ten atoms.", "run_times": ["r²SCAN and HSE06 on the channel's crystal (4 atoms): 11 s on 16 vCPUs (Intel Xeon).", "melt, quench and vibrations of the glass with PET-MAD, 6 runs (114 atoms): 2,426 to 3,129 s each on 4 vCPUs (AMD EPYC).", "r²SCAN relaxation of the glass in the DFT code, 6 runs (114 atoms): 169 to 341 s each on 16 vCPUs (AMD EPYC, Intel Xeon).", "levels of the glass in the DFT code, once with HSE06 and twice with dielectric-dependent PBE0, 6 runs (114 atoms): 512 to 925 s each on 16 vCPUs (AMD EPYC, Intel Xeon).", "melt and quench of the insulator on the channel with PET-MAD, 10 runs (299 atoms): 1,456 to 3,195 s each on 16 vCPUs (AMD EPYC).", "r²SCAN relaxation of the stack in the DFT code, 10 runs (389 atoms): 411 to 1,164 s each on 16 vCPUs (AMD EPYC, Intel Xeon)."]}